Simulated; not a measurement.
{"material": "amorphous SiO₂/largely crystalline HfO₂ with an oxide layer of 75% Sc and 25% Bi", "family": "dipole layers between amorphous silica and largely crystalline hafnia", "design": {"dopant": "Bi", "codopant": "Sc", "share": 75}, "added_cations_1e14_per_cm2": {"Bi": 1.81, "Sc": 5.44}, "method": "Learned potentials made this structure. NEP89 quenched the two films, and PET-MAD relaxed them, and then, with every mass set to 25 u, melted the middle of the stack at 5000 K, held it at 3200 K for 4.5 ps, cooled it to 1400 K in 9 ps and then to 100 K, and relaxed it. r²SCAN at 500 eV (PAW, Γ point, dipole correction) then relaxed it for up to 12 steps, towards 0.12 eV/Å. Atoms tagged 0 stayed where the potentials put them, and those tagged 2 moved as one body. The undoped stacks' and crystalline oxides' values were calculated beforehand in the DFT code, with the same PAW files. A threshold shift is the vacuum step of a blank, which is the same stack with a layer of HfO₂, less this stack's.", "check_against_measurements": "This method missed its check: for six elements, differences between mean shifts were 0.32 V off, where 0.25 was allowed and predicting no change gives 0.44. That supports a large change's direction, and not its size. The other quantities are unchecked. No measured shift was compared for Bi. Measured with Sc alone, in other stacks: −0.05 V for a whole film of its oxide, with fixed charge taken out (Adachi et al., ECS Transactions 11(4), 157, 2007).", "limits": "There is no silicon channel, gate metal or fixed charge, and the layer was put at the interface by hand. The potentials have no explicit long-range electrostatics. PET-MAD's energies favour large dipoles more than r²SCAN's do, so it probably exaggerates differences between layers. The slab's free faces can set its gap. The melt's height is fixed by an assumed volume for each oxide, which the added thickness mostly repeats.", "note": "This is one small glass. Its step scatters from glass to glass by 0.6 to 1.2 V, depending on the layer, so only the mean of many is a prediction. A state's shares are as the DFT code divides it among the atoms, and another division would give other shares.", "zero_of_the_shifts": "The blank only adds HfO₂ to HfO₂, which should shift nothing, yet its vacuum step lies 0.26 ± 0.05 V from that of the stack with no layer, for an unknown cause. So the zero of these shifts is unsure by about that much, and those from the blank were mostly more negative than the measured ones.", "threshold_shift_of_all_cells_V": {"mean": -0.292, "standard_error": 0.066, "cells": 126, "mean_from_the_stack_with_no_layer": -0.022}, "r2SCAN": {"vacuum_step_hafnia_less_silica_eV": 0.401, "slab_gap_eV": 2.886, "highest_filled_state_shares": {"O": 0.95, "Si": 0.0, "Hf": 0.05, "Sc": 0.0, "Bi": 0.0}, "lowest_empty_state_shares": {"O": 0.52, "Si": 0.47, "Hf": 0.0, "Sc": 0.0, "Bi": 0.0}, "threshold_shift_V": -1.369, "largest_force_left_eV_per_angstrom": 0.1, "dopants": {"Bi": {"effective_coordination_number": 4.08, "oxygen_bond_angstrom": 2.214, "share_of_its_oxygens_on_Si": 0.5, "share_of_its_oxygens_on_Hf": 0.62}, "Sc": {"effective_coordination_number": 4.87, "oxygen_bond_angstrom": 2.063, "share_of_its_oxygens_on_Si": 0.38, "share_of_its_oxygens_on_Hf": 0.73}}, "Si_O_Si_bridges": 39, "oxygens_on_one_Si": 17, "O_O_bonds": 0}, "structure_from_the_learned_potentials": {"cell_angstrom": [10.5, 10.5, 29.0], "elements": "O O O Si O O Si O O Si Si Si O O Si Si O Si O Si O Si Si Si O O Si O Si O O O Si Si O O Si O O Si O O Si O O O O O O O O O O Si O Si Si O O Si O O O O O O O O Si O O O O Hf Hf O O O O O O O O Hf Hf O O Hf O O O Hf O O O O Hf Hf O O O O Hf O Hf O O O Hf O Hf Hf O O O O O Hf Hf Hf O O O Hf Hf O O Hf O Hf O O O Hf O Hf O O O O Hf O Hf O Sc O Sc O O O Sc O O Bi O Sc O O O O Sc Sc Bi O", "tags": "01101111001111000100001000001101110101111011110100001100111001111000101021211221222121121211111111222211122221221211122112212211122222112112221111111111111111111111", "positions_angstrom": [[9.99, 1.163, 5.324], [5.394, 0.291, 12.622], [3.231, 5.677, 15.668], [6.334, 0.602, 7.114], [10.363, 8.352, 9.274], [8.331, 4.956, 12.411], [8.308, 2.197, 10.668], [4.879, 1.038, 15.616], [8.33, 4.993, 7.816], [7.31, 4.896, 9.08], [0.181, 1.186, 8.864], [5.598, 9.597, 9.168], [8.045, 10.113, 12.254], [9.489, 1.27, 9.881], [10.016, 8.405, 7.704], [2.273, 7.023, 6.934], [2.165, 5.665, 6.036], [7.805, 6.269, 11.659], [5.89, 4.426, 8.4], [10.462, 2.546, 6.113], [2.137, 4.033, 8.105], [7.879, 7.685, 5.89], [3.678, 6.581, 14.318], [8.198, 4.75, 6.2], [9.816, 9.944, 7.204], [5.176, 10.099, 6.562], [4.969, 8.501, 6.784], [7.59, 0.715, 6.095], [4.016, 1.19, 12.74], [6.989, 5.94, 10.235], [8.616, 7.689, 7.328], [4.469, 2.707, 13.057], [8.309, 2.984, 16.642], [0.043, 7.219, 10.512], [2.608, 6.528, 8.459], [8.038, 3.565, 9.892], [9.007, 10.452, 5.879], [3.867, 5.512, 13.118], [2.995, 4.752, 10.459], [6.616, 10.493, 11.613], [0.83, 4.9, 13.928], [3.49, 7.952, 6.339], [6.702, 7.534, 14.237], [0.893, 7.689, 11.755], [6.927, 1.381, 10.796], [9.027, 7.095, 11.031], [8.546, 9.016, 5.127], [8.45, 0.836, 14.51], [6.987, 0.029, 8.479], [0.841, 7.789, 6.983], [8.214, 6.169, 5.357], [1.482, 3.083, 5.752], [6.182, 9.285, 10.623], [9.099, 0.569, 13.029], [6.249, 7.796, 6.046], [5.566, 3.624, 7.001], [2.064, 5.244, 9.273], [0.038, 10.447, 13.305], [1.618, 0.688, 9.249], [2.477, 4.132, 6.52], [10.492, 2.224, 7.696], [9.011, 2.105, 12.2], [3.288, 1.452, 11.253], [4.274, 0.068, 9.254], [6.875, 7.184, 12.645], [5.664, 2.043, 7.314], [4.088, 3.887, 6.373], [4.992, 8.235, 8.373], [2.962, 0.231, 10.224], [6.736, 4.058, 5.953], [0.595, 5.782, 9.838], [9.41, 3.754, 5.77], [3.607, 0.438, 21.859], [9.039, 7.161, 19.83], [2.194, 5.695, 22.344], [0.244, 2.567, 14.523], [2.606, 7.311, 18.053], [8.815, 2.197, 23.824], [8.817, 9.192, 23.825], [10.052, 2.505, 19.707], [1.079, 0.446, 22.059], [6.33, 3.947, 22.059], [0.757, 9.196, 23.871], [6.74, 0.307, 15.595], [10.111, 0.445, 23.451], [9.25, 1.737, 17.003], [4.43, 3.887, 17.454], [2.195, 9.195, 22.344], [2.505, 9.178, 20.086], [8.816, 5.697, 23.826], [7.984, 9.124, 20.098], [1.082, 1.965, 18.684], [8.309, 4.078, 17.833], [4.709, 5.657, 19.249], [5.118, 7.75, 17.895], [8.016, 6.944, 14.998], [6.662, 8.778, 18.567], [2.854, 0.915, 15.874], [8.858, 7.44, 21.867], [3.565, 9.193, 23.817], [8.859, 0.441, 21.868], [0.756, 2.196, 23.872], [1.141, 5.898, 18.562], [5.142, 9.322, 19.84], [1.342, 4.032, 15.647], [6.331, 0.448, 22.059], [3.606, 3.942, 21.861], [1.078, 3.945, 22.056], [4.858, 7.445, 23.446], [10.097, 5.442, 19.722], [7.447, 9.196, 22.352], [2.193, 2.196, 22.344], [7.615, 2.138, 20.255], [6.004, 2.196, 23.872], [8.016, 7.281, 18.031], [2.99, 2.923, 15.226], [0.148, 7.766, 18.73], [4.858, 0.444, 23.444], [10.111, 3.945, 23.45], [3.781, 7.505, 19.703], [5.244, 6.943, 14.78], [1.08, 7.445, 22.058], [6.332, 7.447, 22.061], [3.779, 3.834, 19.452], [4.858, 3.945, 23.445], [6.005, 5.695, 23.873], [2.416, 2.062, 20.192], [4.735, 5.911, 17.155], [8.675, 4.03, 15.392], [7.445, 2.196, 22.351], [3.564, 2.194, 23.815], [3.565, 5.697, 23.816], [0.758, 5.694, 23.871], [10.111, 7.444, 23.45], [2.403, 5.854, 20.238], [8.424, 5.848, 16.577], [3.608, 7.441, 21.86], [1.349, 10.036, 16.068], [1.971, 3.972, 18.36], [8.856, 3.944, 21.868], [7.446, 5.696, 22.353], [6.005, 9.198, 23.872], [3.946, 0.492, 19.792], [0.162, 5.397, 16.777], [1.74, 9.07, 12.854], [6.615, 9.105, 14.612], [10.377, 0.91, 15.538], [6.894, 2.329, 16.244], [4.882, 2.182, 19.596], [1.281, 2.074, 16.669], [8.935, 0.759, 19.817], [2.805, 7.869, 14.016], [7.121, 10.238, 17.413], [2.67, 4.02, 12.397], [7.626, 5.753, 20.287], [8.573, 3.928, 19.849], [6.481, 5.405, 16.545], [2.983, 0.437, 17.973], [2.961, 0.462, 13.754], [2.632, 9.49, 11.11], [9.581, 3.957, 13.561], [1.463, 9.22, 18.149], [5.11, 3.384, 15.338], [0.219, 0.132, 18.841]]}, "structure_after_r2SCAN": {"cell_angstrom": [10.5, 10.5, 29.0], "elements": "O O O Si O O Si O O Si Si Si O O Si Si O Si O Si O Si Si Si O O Si O Si O O O Si Si O O Si O O Si O O Si O O O O O O O O O O Si O Si Si O O Si O O O O O O O O Si O O O O Hf Hf O O O O O O O O Hf Hf O O Hf O O O Hf O O O O Hf Hf O O O O Hf O Hf O O O Hf O Hf Hf O O O O O Hf Hf Hf O O O Hf Hf O O Hf O Hf O O O Hf O Hf O O O O Hf O Hf O Sc O Sc O O O Sc O O Bi O Sc O O O O Sc Sc Bi O", "tags": "01101111001111000100001000001101110101111011110100001100111001111000101021211221222121121211111111222211122221221211122112212211122222112112221111111111111111111111", "positions_angstrom": [[9.99, 1.163, 5.324], [5.439, 0.409, 12.612], [3.205, 5.857, 15.597], [6.334, 0.602, 7.114], [10.343, 8.352, 9.272], [8.233, 4.97, 12.394], [8.304, 2.215, 10.626], [4.897, 1.26, 15.474], [8.33, 4.993, 7.816], [7.31, 4.896, 9.08], [0.183, 1.19, 8.862], [5.594, 9.603, 9.164], [8.073, 10.176, 12.19], [9.458, 1.261, 9.833], [10.016, 8.405, 7.704], [2.273, 7.023, 6.934], [2.165, 5.665, 6.036], [7.774, 6.3, 11.642], [5.89, 4.426, 8.4], [10.462, 2.546, 6.113], [2.137, 4.033, 8.105], [7.879, 7.685, 5.89], [3.67, 6.72, 14.246], [8.198, 4.75, 6.2], [9.816, 9.944, 7.204], [5.176, 10.099, 6.562], [4.969, 8.501, 6.784], [7.59, 0.715, 6.095], [4.059, 1.314, 12.645], [6.999, 5.98, 10.195], [8.616, 7.689, 7.328], [4.509, 2.838, 12.922], [8.34, 3.17, 16.551], [0.047, 7.231, 10.515], [2.608, 6.528, 8.459], [8.061, 3.59, 9.865], [9.007, 10.452, 5.879], [3.837, 5.655, 13.044], [3.006, 4.759, 10.439], [6.627, 10.55, 11.585], [0.824, 5.035, 13.83], [3.49, 7.952, 6.339], [6.708, 7.658, 14.16], [0.93, 7.751, 11.709], [6.912, 1.425, 10.74], [9.047, 7.092, 11.065], [8.546, 9.016, 5.127], [8.51, 0.926, 14.427], [6.987, 0.029, 8.479], [0.841, 7.789, 6.983], [8.214, 6.169, 5.357], [1.482, 3.083, 5.752], [6.141, 9.328, 10.636], [9.145, 0.631, 12.952], [6.249, 7.796, 6.046], [5.566, 3.624, 7.001], [2.061, 5.247, 9.275], [0.085, 10.514, 13.17], [1.624, 0.708, 9.233], [2.477, 4.132, 6.52], [10.492, 2.224, 7.696], [9.036, 2.154, 12.129], [3.348, 1.52, 11.148], [4.282, 0.086, 9.176], [6.831, 7.254, 12.576], [5.664, 2.043, 7.314], [4.088, 3.887, 6.373], [4.992, 8.235, 8.373], [2.998, 0.277, 10.172], [6.736, 4.058, 5.953], [0.59, 5.789, 9.834], [9.41, 3.754, 5.77], [3.825, 0.732, 21.715], [9.232, 7.445, 19.693], [2.412, 5.988, 22.2], [0.286, 2.662, 14.413], [2.798, 7.577, 17.893], [9.033, 2.49, 23.68], [9.035, 9.486, 23.681], [10.236, 2.795, 19.576], [1.297, 0.739, 21.915], [6.548, 4.24, 21.915], [0.975, 9.49, 23.727], [6.729, 0.482, 15.418], [10.329, 0.738, 23.307], [9.242, 1.905, 16.953], [4.543, 4.111, 17.294], [2.413, 9.488, 22.2], [2.699, 9.459, 19.936], [9.034, 5.99, 23.682], [8.181, 9.42, 19.93], [1.266, 2.239, 18.601], [8.353, 4.285, 17.72], [4.849, 5.888, 19.097], [5.308, 7.964, 17.784], [8.058, 7.109, 14.876], [6.839, 9.014, 18.431], [2.885, 1.153, 15.743], [9.076, 7.733, 21.723], [3.783, 9.486, 23.673], [9.077, 0.734, 21.724], [0.974, 2.489, 23.728], [1.313, 6.164, 18.413], [5.325, 9.583, 19.695], [1.358, 4.226, 15.578], [6.549, 0.741, 21.915], [3.823, 4.236, 21.717], [1.295, 4.238, 21.912], [5.076, 7.738, 23.302], [10.269, 5.718, 19.559], [7.665, 9.49, 22.208], [2.411, 2.49, 22.2], [7.808, 2.425, 20.112], [6.222, 2.489, 23.728], [8.205, 7.54, 17.88], [3.023, 3.152, 15.071], [0.335, 8.035, 18.586], [5.076, 0.738, 23.3], [10.329, 4.238, 23.306], [3.959, 7.767, 19.563], [5.247, 7.062, 14.732], [1.298, 7.738, 21.914], [6.55, 7.74, 21.917], [3.962, 4.058, 19.306], [5.076, 4.238, 23.301], [6.223, 5.988, 23.729], [2.638, 2.35, 20.058], [4.823, 6.165, 17.014], [8.789, 4.193, 15.315], [7.663, 2.49, 22.207], [3.781, 2.487, 23.67], [3.783, 5.99, 23.672], [0.976, 5.987, 23.727], [10.328, 7.738, 23.306], [2.557, 6.162, 20.087], [8.52, 6.056, 16.48], [3.825, 7.734, 21.715], [1.417, 10.255, 15.969], [2.119, 4.225, 18.204], [9.074, 4.237, 21.724], [7.664, 5.989, 22.209], [6.223, 9.491, 23.728], [4.138, 0.746, 19.648], [0.236, 5.626, 16.675], [1.761, 9.182, 12.787], [6.596, 9.233, 14.505], [10.392, 1.076, 15.53], [6.942, 2.527, 16.055], [5.083, 2.427, 19.419], [1.305, 2.302, 16.573], [9.115, 1.033, 19.67], [2.849, 8.042, 13.959], [7.159, 10.441, 17.208], [2.684, 4.09, 12.404], [7.811, 6.054, 20.136], [8.75, 4.211, 19.718], [6.578, 5.623, 16.449], [3.128, 0.722, 17.824], [2.981, 0.616, 13.644], [2.705, 9.531, 11.058], [9.616, 4.038, 13.481], [1.631, 9.483, 18.034], [5.168, 3.609, 15.229], [0.394, 0.408, 18.725]]}, "run_times": ["melt and quench of 2 cells with the learned potential PET-MAD, 64 runs (164 atoms): 3,296 to 5,388 s each on 4 vCPUs (AMD EPYC).", "r²SCAN relaxation, 126 runs (164 atoms): 92 to 1,962 s each on 16 vCPUs (AMD EPYC, Intel Xeon).", "HSE06 single point, 4 runs (164 atoms): 405 to 858 s each on 16 vCPUs (AMD EPYC, Intel Xeon)."]}